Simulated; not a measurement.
{"formula": "LiCu3TiS4", "space_group": "P-43m", "property": "an insulator's optical gap, which is its quasiparticle gap less the exciton's binding", "method": {"name": "G₀W₀ with the Bethe–Salpeter equation, starting from the crystal as relaxed in r²SCAN", "program": "dft", "as_run": ["Optical gap by G₀W₀ and the Bethe–Salpeter equation, in the DFT code, from r²SCAN's states on its structure from r²SCAN. Spin–orbit coupling, phonons and the ions' screening are left out."], "by_quantity": ["optical gap: G₀W₀ and the Bethe–Salpeter equation, for the lowest exciton, which may be dark or indirect; estimated for the indirect exciton, with the direct one at 2.64 eV"], "in_general": "The lowest singlet exciton's binding energy is taken off G₀W₀'s gap from r²SCAN. Spin–orbit coupling, phonons and the ions' screening are left out. The result missed 45 measured optical gaps above 3 eV by 0.4 eV on average, against HSE06's 0.8. It averaged 0.3 eV too low above 5 eV. Those tests extrapolated the basis, where this calculation takes the DFT code's correction for it, and their errors needn't hold where compact d or f levels form a band edge. The DFT code calculates the quasiparticle levels and solves the equation. Our own scripts extrapolate both in k-points, apply the DFT code's correction for the incomplete basis, subtract the binding from the gap, and use the Wannier–Mott formula for an exciton that is too wide.", "caveats": ["No parameter was fitted to measurement, but r²SCAN is G₀W₀'s usual start here because it came nearest to measured gaps in tests, which may have included this crystal."]}, "notes": ["Optical gap by G₀W₀ and the Bethe–Salpeter equation, in the DFT code, from r²SCAN's states on its structure from r²SCAN. Spin–orbit coupling, phonons and the ions' screening are left out."], "caution": "Some of these results are doubtful; see the notes after them.", "values": {"optical_gap_by_G₀W₀_and_the_Bethe–Salpeter_equation_in_eV": "2.26 (estimated for the indirect exciton, with the direct one at 2.64 eV)", "energy_of_the_lowest_direct_exciton_by_G₀W₀_and_the_Bethe–Salpeter_equation_in_eV": 2.64, "excess_of_the_least_direct_gap_over_the_band_gap_by_G₀W₀_before_the_exciton_in_eV": 0.38, "binding_energy_of_the_exciton_that_the_optical_gap_counts_in_eV": 0.42, "band_gap_by_G₀W₀_before_the_exciton_in_eV": 2.68, "is_found_to_have_a_dark_or_weak_lowest_exciton_with_no_bright_line_within_0.4_eV_(counted_as_no_if_its_brightness_isn't_calculated)": false}, "structure": {"cell": {"a": 5.475}, "sites": [["Li", "1a", 0, 0, 0], ["Cu", "3c", 0, 0.5, 0.5], ["Ti", "1b", 0.5, 0.5, 0.5], ["S", "4e", 0.2603, 0.2603, 0.2603]], "relaxed_in": "r²SCAN", "starting_structure": "a calculated one, made by putting other elements into a structure from the Materials Project or the Crystallography Open Database and relaxing it with the learned potential PET-OMat"}, "notes_on_the_results": {"notes": ["Band gap by G₀W₀: 2.68 eV, indirect, from R to X. The least direct gap is 3.06 eV, at a point near k = (0.23, 0.1, 0). Here k is in the reciprocal axes of the conventional cell.", "On r²SCAN's bands, all moved by one shift, the equation binds the lowest singlet exciton by 0.46 eV below the least direct gap, with an electronic permittivity of 5.95 in the random-phase approximation, after numerical corrections to the 0.46 and 0.45 eV that meshes of 108 and 256 k-points give. On G₀W₀'s own levels, by a run on a coarse mesh, that becomes 0.42 eV.", "The lowest singlet (3 states alike) is dark, with an oscillator strength under 0.0001 per nm³. It sets the optical gap all the same, since it can still absorb a little, by itself or with a phonon. The first bright line lies about 106 meV above it.", "Optical gap: 2.26 eV, with a numerical error of about 0.25 eV. That error's share from the basis isn't measured for this crystal, but is taken as 40% of G₀W₀'s correction for it, and at least 0.25 eV. The optical gap is an estimate of the indirect exciton's energy. Only the direct exciton is calculated, which lies at 2.64 eV, and the indirect one is taken to be bound as strongly. A compact exciton gains less from an indirect gap, so the real edge may lie somewhat higher. Light makes an indirect exciton only with a phonon, so absorption begins weakly.", "The compact d levels of Cu and Ti converge very slowly with the basis in GW, so where they form a band edge, the gap rests on the DFT code's correction for that basis, and may be off by a few tenths of an eV. But its accuracy isn't established for Ti, where the error may be larger."], "on_the_method": {"caveats": ["The optical gap is an estimate of the indirect exciton's energy.", "The compact d levels of Cu and Ti converge very slowly with the basis in GW, so where they form a band edge, the gap rests on the DFT code's correction for that basis, and may be off by a few tenths of an eV. But its accuracy isn't established for Ti, where the error may be larger."], "uncertainty_of_the_calculation": {"optical gap": "0.25 eV"}}}, "run_times": {"this_calculation": ["G₀W₀@r²SCAN quasiparticle energies with their ground state, 2 runs (9 atoms, 421 bands, 100 eV screening cutoff): 31 s (16 k-points) and 38 s (32 k-points) on 4 vCPUs.", "G₀W₀@r²SCAN quasiparticle energies without the basis correction, with their ground state (9 atoms, 32 k-points, 421 bands, 100 eV screening cutoff): 28 s on 4 vCPUs (Intel Xeon).", "G₀W₀@r²SCAN quasiparticle energies with the basis correction, with their ground state (9 atoms, 32 k-points, 277 bands, 101 eV screening cutoff): 20 s on 4 vCPUs (Intel Xeon).", "r²SCAN single point with band energies, 4 runs (9 atoms): from 10 s (54 k-points, bands at 3 k-points) to 28 s (256 k-points, bands at 53 k-points) on 4 vCPUs, summing to 64 s.", "r²SCAN DFPT permittivity and Born charges with their ground state (9 atoms, 128 k-points, 128-point k-mesh for the field's response in a reduced basis, 768-point k-mesh for the sum of the electric susceptibility): 3.1 min on 4 vCPUs (AMD EPYC).", "BSE@r²SCAN singlet and triplet excitons with their ground state and RPA screening, 5 runs (9 atoms): from 6 s (32 k-points, 11 valence and 6 conduction bands, 132 empty bands in the screening, 50 eV screening cutoff) to 72 s (256 k-points, 11 valence and 6 conduction bands, 132 empty bands in the screening, 50 eV screening cutoff) on 16 vCPUs (AMD EPYC), summing to 2.4 min.", "BSE@G₀W₀@r²SCAN singlet exciton with its quasiparticle energies and ground state (9 atoms, 108 k-points, 11 valence and 6 conduction bands, 373 empty bands in the screening, 100 eV screening cutoff): 4.4 min on 16 vCPUs (AMD EPYC).", "Together these used 2.2 vCPU-hours."]}}